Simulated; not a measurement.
{"formula": "Y4Sc5", "space_group": "Fmmm", "property": "a calculation that gave no result", "of": {"calculation": "magnetocrystalline anisotropy", "settings": {"functional": "r2SCAN", "self-consistent": false}}, "method": {"name": "magnetocrystalline anisotropy, for the crystal as relaxed in r²SCAN", "program": "dft"}, "notes": ["The remaining notes are on the crystal's structure and ground state.", "r²SCAN can give a metal moments that are too large, or that the real one lacks, and can choose the wrong order."], "caution": "The crystal's structure or ground state is in some doubt; see the notes after the results.", "structure": {"cell": {"a": 4.996, "b": 13.997, "c": 14.858}, "sites": [["Y", "16m", 0, 0.1582, 0.162], ["Sc", "4a", 0, 0, 0], ["Sc", "8h", 0, 0.3439, 0], ["Sc", "8i", 0, 0, 0.3371]], "relaxed_in": "r²SCAN", "starting_structure": "a calculated one from the Alexandria database"}, "ground_state": {"method": "r²SCAN", "program": "dft", "energy_above_hull_meV_per_atom": 101, "magnetic_order": "antiferromagnetic", "kind_of_order_is_decided_in_this_method": false}, "notes_on_the_results": {"notes": ["The anisotropy is not settled, since the spins' response to spin–orbit coupling could not be solved.", "The remaining notes are on the crystal's structure and ground state.", "The crystal's relaxation began in space group I4/mmm with 9 atoms in the primitive cell, and didn't keep that symmetry.", "The magnetic order is undecided, since the lowest states are too close to rank with confidence.", "Against the structure on which the magnetic orders were first compared, the lowest one's relaxation strains the crystal by up to 3.6% and shifts atoms by up to 0.08 Å."]}, "run_times": {"this_calculation": ["r²SCAN single point with force-theorem magnetic anisotropy, stopped by an error (9 atoms, 192 k-points, spin-polarised): 3.0 min on 16 vCPUs (Intel Xeon)."]}}